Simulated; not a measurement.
{"formula": "Zr2Pd2InSb", "space_group": "I-42d", "property": "dielectric response", "method": {"name": "r²SCAN perturbation theory, at 0 K", "program": "dft"}, "notes": ["In our tests on crystals that have gaps under 1.5 eV and no Pb or Bi, the electronic permittivity was up to 40% off.", "The indices and the reflectance, at normal incidence, hold well below the gap and above the vibrations, and the polarisability is by Clausius and Mossotti's relation. A single permittivity is a mean over directions, and the single index and the reflectance follow from the mean electronic permittivity. The principal indices are listed lowest first, and the birefringence is their spread.", "Tensors have x along a and y in the plane of a and b, and a Born tensor is that of the atom at its site's listed position, with a row for each direction of the field.", "The listed frequencies are harmonic, at Γ and transverse, with each degenerate set given once. Stability away from Γ wasn't calculated.", "The static permittivity is for a cell that keeps its shape, so it leaves out any part from a piezoelectric strain.", "The values leave out spin–orbit coupling.", "The remaining notes are on the crystal's structure and ground state.", "In an intermetallic compound, boride, carbide or silicide of a transition metal, the gap in r²SCAN can be too wide as well as too narrow."], "caution": "Some of these results are doubtful; see the notes after them.", "values": {"static_permittivity": 23.8, "electronic_permittivity": 19.7, "ionic_permittivity": 4.14, "refractive_index": 4.44, "principal_refractive_indices": [4.426, 4.44, 4.44], "birefringence": 0.013, "reflectance_below_the_gap": 0.399, "electronic_polarisability_Å3_per_formula_unit": 26.5, "static_permittivity_tensor": [[23.9, 0, 0], [0, 23.9, 0], [0, 0, 23.6]], "electronic_permittivity_tensor": [[19.7, 0, 0], [0, 19.7, 0], [0, 0, 19.6]], "born_charges_e": [{"site": "Zr", "mean": 2.73, "tensor": [[2.91, 0.41, 0], [0.46, 2.6, 0], [0, 0, 2.69]]}, {"site": "Pd", "mean": -3.42, "tensor": [[-3.45, 0, 0], [0, -3.4, -0.12], [0, -0.56, -3.39]]}, {"site": "In", "mean": 0.65, "tensor": [[0.69, 0.06, 0], [-0.06, 0.69, 0], [0, 0, 0.57]]}, {"site": "Sb", "mean": 0.72, "tensor": [[0.66, -0.15, 0], [0.15, 0.66, 0], [0, 0, 0.84]]}], "infrared_active_frequencies_cm-1": [105, 109, 110, 111, 127, 136, 169, 169, 183, 191, 193, 202, 205, 207], "permittivity_that_each_adds": [0.01, 0.01, 0.0, 0.0, 0.01, 0.0, 0.01, 0.03, 0.12, 2.71, 1.21, 0.01, 0.02, 0.0], "other_optical_frequencies_cm-1": [109, 114, 142, 142, 166, 180, 180, 183, 201], "highest_polar_longitudinal_frequency_cm-1": 212}, "structure": {"cell": {"a": 6.351, "c": 12.755}, "sites": [["Zr", "8c", 0, 0, 0.2455], ["Pd", "8d", 0.2559, 0.25, 0.125], ["In", "4a", 0, 0, 0], ["Sb", "4b", 0, 0, 0.5]], "relaxed_in": "r²SCAN", "starting_structure": "a calculated one from the Open Quantum Materials Database"}, "ground_state": {"method": "r²SCAN", "program": "dft", "energy_above_hull_meV_per_atom": 0, "magnetic_order": "none"}, "notes_on_the_results": {"notes": ["The k-mesh may be coarse for the vibrations. It wasn't refined further, since a small error in their forces would change the static permittivity by under 4%.", "The least direct gap is only 0.56 eV in r²SCAN, whose gaps are usually too narrow, so the electronic permittivity and the figures that grow with it may be too large. In our tests r²SCAN's ε∞ was 7% above measurement in GaAs, but 29% in Cu₂O, whose band edge has d states.", "Of the 4.14 that the ions add to the mean permittivity, 2.71 comes from the vibration at 191 cm⁻¹ (kinetic energy 50% Pd and 48% Zr) and 1.21 from that at 193 cm⁻¹ (50% Pd and 45% Zr). The lowest vibration that adds 0.1 or more is at 183 cm⁻¹ (63% Pd, 19% In and 16% Sb), and adds 0.12. The polar vibrations' mean frequency, weighted by what each adds and taken over inverse squares, is 192 cm⁻¹.", "The lowest optical vibration's kinetic energy is 53% In, 28% Pd and 11% Sb, and the highest one's 57% Zr, 29% Sb and 12% Pd."], "on_the_method": {"known_error": "In our tests against measurements, in r²SCAN, electronic permittivities over 5, in transition metals' compounds, were typically 16% too high (12 crystals), and static ones from 20 to 40 were 16% off (20, mostly measured at room temperature)."}}, "run_times": {"this_property": ["r²SCAN DFPT Γ-point phonons, permittivity and Born charges with their ground state (12 atoms, 147 k-points, 8×8×8 k-mesh for the density and further k-points of its own for the field's response): 3.5 min on 16 vCPUs (AMD EPYC)."]}}